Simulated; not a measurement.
{"formula": "Mn2PdS4", "space_group": "C2/m", "property": "magnetic ground state among collinear orders", "method": {"name": "r²SCAN", "program": "dft", "known_error": "On metals of V to Ni other than oxides and halides in our tests, it told rightly whether a magnet has a net moment or is an antiferromagnet in 82 of 96, made strong magnets' net moments 14% too large on average, and gave moments to 13 of 22 that have no magnetic order. Its competing phases and elements may have used any of our builds. Put on one zero, their energies agreed within 0.13 meV per atom in nine of ten, but about one magnetic run in fifty ended in another state."}, "notes": ["The moments are spins alone, and a site's is that within a sphere whose radius is about 0.4 of its atom's shortest bond.", "A label such as S2 counts that element's sites, in the structure's order.", "Plain r²SCAN's moments in the antiferromagnetic metals that we tested were about right where the measured ones are large, but 1 to 2 μB too high where those are about 2 μB or less. Plain r²SCAN also gives moments, small or large, to many metals that have no magnetic order.", "Without a U, r²SCAN can turn an insulating sulfide or selenide with moments into a metal, as r²SCAN did GaV₄S₈ in our tests, though most such metals had no gap in HSE06 either."], "caution": "Some of these results are doubtful; see the notes after them.", "structure": {"cell": {"a": 12.712, "b": 3.545, "c": 5.977, "beta": 116.84}, "sites": [["Mn", "4i", 0.2612, 0, 0.2872], ["Pd", "2a", 0, 0, 0], ["S", "4i", 0.12, 0, 0.4501], ["S", "4i", 0.3575, 0, 0.0136]], "relaxed_in": "r²SCAN", "starting_structure": "a calculated one from the Alexandria database"}, "values": {"magnetic_order": "antiferromagnetic", "kind_of_order_is_decided_in_this_method": true, "net_moment_μB_per_formula_unit": 0.0, "site_moments_μB": {"Mn": [3.6, -3.6], "S2": [0.14, -0.14]}, "list_of_orders": [{"order": "the ground state's order (spins opposed in all of the Mn–Mn pairs at 3.31 Å, none at 3.66 Å and none at 5.49 Å)", "energy_meV_per_magnetic_atom": -38}, {"order": "parallel spins on Mn with Pd opposed", "energy_meV_per_magnetic_atom": 0}, {"order": "spins opposed in all of the Mn–Mn pairs at 3.31 Å, none at 3.66 Å and all at 5.49 Å", "energy_meV_per_magnetic_atom": 13.7}, {"order": "spins opposed in none of the Mn–Mn pairs at 3.31 Å, none at 3.66 Å and all at 5.49 Å", "energy_meV_per_magnetic_atom": 16.6}]}, "ground_state": {"method": "r²SCAN", "program": "dft", "energy_above_hull_meV_per_atom": 67}, "notes_on_the_results": {"notes": ["By their coarse meshes of k-points, the list's energies can be several meV off.", "Another structure of this formula, one from Alexandria in space group Fd-3m, lies 19 meV per atom below the crystal.", "Spins are opposed in all of the Mn–Mn pairs at 3.22 Å and in none at 3.55 Å.", "This is the lowest state found from 18 collinear starts. The list's distances and energies, per Mn, are from rougher runs with fewer k-points, on the structure relaxed from parallel spins. With the two compared states relaxed and with the full k-points, this state lies 59 meV per Mn below the state whose large Mn spins are parallel. The list leaves out further states, from +17.2 up."]}}